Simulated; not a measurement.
{"formula": "KNaAuBi", "space_group": "P2_1/m", "property": "effective masses", "method": {"name": "r²SCAN+rVV10 without spin–orbit coupling or phonons, as the bare bands' conductivity masses, averaged over each edge's carriers at 300 K", "program": "The DFT code and BoltzTraP2 26.3.1", "known_error": "Without spin–orbit coupling, masses in compounds of Tl, Pb, Bi, Po or At can be far off, and in our tests on two lead chalcogenides were about four times the measured ones or more."}, "notes": ["A carrier's mass is the harmonic mean over directions.", "The distance to the next band is the least at one k-point, among the states within 0.1 eV of the edge.", "Spin–orbit coupling on its heavy atoms can change the masses markedly.", "Coordinates of k are in the reciprocal axes of the conventional cell.", "The remaining notes are on the crystal's structure and ground state.", "The ground state's two gaps alone don't show whether spin–orbit coupling has inverted the bands.", "Without spin–orbit coupling, the gap in r²SCAN+rVV10 of a compound of Pb, Bi or Po can be far wider than the real one, as it is in PbTe and Bi₂Te₃.", "With spin–orbit coupling a gap in r²SCAN+rVV10 is usually too narrow, unless the bands are inverted, so it needn't be nearer the real one than the gap without."], "caution": "Some of these results are doubtful; see the notes after them.", "structure": {"cell": {"a": 5.945, "b": 5.979, "c": 6.935, "beta": 104.91}, "sites": [["K", "2e", 0.4491, 0.25, 0.8446], ["Na", "2e", 0.8379, 0.25, 0.528], ["Au", "2a", 0, 0, 0], ["Bi", "2e", 0.2646, 0.25, 0.3118]], "relaxed_in": "r²SCAN+rVV10", "starting_structure": "a calculated one from the Open Quantum Materials Database"}, "values": {"electron_mass_mₑ": 0.28, "electron_masses_by_direction_mₑ": {"along b": 0.12, "at 18° from c": 0.72, "at 18° from the normal to the bc plane": 1.0}, "electron_density_of_states_mass_mₑ": 0.51, "effective_density_of_conduction_states_at_300_K_per_cm3": 9.1e+18, "conduction_bottom_at": "Γ", "distance_to_the_next_conduction_band_eV": 0.65, "hole_mass_mₑ": 0.63, "hole_masses_by_direction_mₑ": {"along b": 0.38, "at 11° from [101]": 0.6, "at 20° from [10−1]": 2.3}, "hole_density_of_states_mass_mₑ": 2.2, "effective_density_of_valence_states_at_300_K_per_cm3": 8.2e+19, "valence_top_at": "zone-boundary point k = (0, 0, 0.5)", "distance_to_the_next_valence_band_eV": 0.0}, "ground_state": {"method": "r²SCAN+rVV10", "program": "dft", "energy_above_hull_meV_per_atom": 0, "magnetic_order": "none"}, "notes_on_the_results": {"notes": ["HSE06 puts the valence top near k = (0.2, 0.33, 0.2), so the holes' masses may differ from these.", "A check of the slopes at some points suggests that the interpolation makes the holes about 13% too heavy."]}, "run_times": {"this_property": ["r²SCAN+rVV10 single point with band energies, 6 runs (8 atoms, 96 k-points): from 6 s (bands at 109 k-points) to 14 s (bands at 320 k-points) on 16 vCPUs, summing to 56 s.", "BoltzTraP2, band interpolation and Boltzmann transport (8 atoms, 4 bands, 694 irreducible k-points): 28 s on 4 vCPUs (Intel Xeon).", "Together these used 17 vCPU-minutes."]}}